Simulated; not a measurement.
{"material": "amorphous Ni₅₇.₅Nb₄₂.₅", "nominal_atomic_percent": {"Nb": 42.5, "Ni": 57.5}, "how_its_cells_were_made": "The learned potential PET-MAD-S 1.6 cooled 6 melts of about 99 atoms (starting temperature 1800 to 2100 K) at 15 to 17 K/ps, with its pressure corrected to DFT's, to 45% of their starting temperature, and then to 300 K in a few ps. VASP, in r²SCAN at one k-point, without spin, then relaxed each glass's atoms and volume at 0 K. So fast a quench leaves more disorder than a real glass has, and the composition may really crystallise or unmix.", "cell": "Number 3 of 6. One cell's values scatter about the glass's.", "atoms_in_the_cell": {"Nb": 42, "Ni": 57}, "structure": {"method": "A learned potential's quench, relaxed in r²SCAN by VASP.", "cubic_cell_side_angstrom": 11.081, "positions_angstrom": {"Nb": [[3.74, 5.93, 7.4], [4.36, 0.49, 1.09], [6.5, 10.44, 3.15], [5.66, 3.68, 4.34], [8.39, 6.55, 2.31], [3.63, 6.89, 2.07], [6.21, 2.63, 1.36], [4.01, 5.48, 10.48], [8.56, 0.15, 5.39], [10.61, 6.76, 8.9], [2.51, 10.96, 3.4], [5.33, 1.45, 9.73], [10.78, 8.88, 3.17], [9.23, 3.68, 4.42], [6.33, 5.96, 0.67], [5.2, 10.04, 7.45], [1.23, 7.07, 5.3], [2.21, 7.88, 10.18], [5.29, 7.85, 4.54], [2.42, 2.69, 4.66], [5.17, 1.14, 5.26], [6.53, 8.14, 9.61], [1.78, 10.51, 0.06], [3.39, 5.51, 4.47], [9.17, 0.18, 8.86], [1.5, 3.4, 10.37], [1.75, 2.24, 7.65], [10.14, 5.57, 6.39], [2.57, 10.19, 8.08], [8.42, 4.71, 8.81], [0.05, 0.52, 4.7], [9.81, 8.7, 6.15], [0.23, 9.45, 8.78], [2.22, 4.15, 2.05], [7.77, 0.62, 0.67], [9.33, 2.45, 7.22], [10.59, 4.82, 2.02], [6.1, 3.3, 7.58], [8.43, 3.83, 0.34], [8.41, 9.07, 1.06], [10.78, 7.63, 0.5], [10.67, 1.68, 0.67]], "Ni": [[4.33, 10.04, 4.89], [3.91, 3.62, 6.36], [6.77, 9.57, 5.54], [10.52, 4.91, 10.56], [6.04, 9.77, 0.63], [7.58, 4.27, 2.72], [8.51, 6.57, 10.57], [4.31, 10.12, 9.99], [2.06, 1.68, 1.39], [4.28, 9.4, 2.38], [1.57, 7.57, 7.64], [4.5, 8.06, 0.16], [7.83, 9.46, 7.62], [2.72, 8.41, 4.0], [0.34, 2.47, 3.11], [7.79, 4.79, 6.37], [7.42, 2.43, 5.68], [1.15, 6.64, 2.77], [1.91, 8.79, 1.76], [11.04, 0.35, 7.07], [8.27, 7.04, 7.77], [10.03, 2.71, 9.69], [10.25, 10.39, 0.02], [6.27, 8.01, 2.18], [1.26, 9.55, 5.82], [0.42, 11.02, 2.17], [7.21, 1.63, 3.48], [9.13, 10.98, 2.79], [6.0, 3.88, 10.09], [1.86, 5.47, 9.01], [6.91, 0.85, 7.47], [11.06, 4.17, 8.2], [6.88, 10.57, 9.6], [3.51, 8.24, 6.32], [0.54, 0.84, 9.41], [3.9, 3.01, 0.27], [7.69, 2.13, 9.52], [4.19, 7.97, 8.71], [1.68, 4.83, 6.58], [4.02, 2.31, 2.82], [9.03, 8.78, 9.65], [7.73, 6.95, 5.31], [8.35, 8.78, 3.8], [10.01, 6.65, 4.15], [2.65, 0.5, 5.92], [5.66, 5.57, 5.96], [0.69, 4.75, 4.27], [6.05, 7.7, 7.02], [6.05, 5.92, 3.41], [3.73, 3.55, 8.86], [9.05, 2.38, 2.31], [4.21, 1.43, 7.56], [2.91, 1.26, 9.87], [1.51, 5.82, 0.37], [0.17, 3.0, 5.79], [6.02, 5.84, 8.62], [4.68, 4.53, 2.03]]}}, "density": {"method": "The volume that VASP's r²SCAN gave after the learned potential's quench.", "known_error": "Against 31 measured amorphous metals it was 3% high on average, and its root-mean-square error in a change was 9%.", "g_per_cm3": 8.85}, "resistivity": {"method": "Calculated by the Kubo–Greenwood formula, in r²SCAN without spin, by our plane-wave PAW DFT code, at 500 eV on a shifted 3×3×3 mesh. The formula's delta function is broadened to a half-width of 0.1 eV at 1/e of its height. The conductivity is averaged over the axes. The structure is VASP's relaxed one, with no thermal motion, so the temperature enters only by the Fermi function. Spin–orbit coupling, localisation beyond the cell, and a real sample's impurities, voids and surfaces are left out.", "known_error": "It narrowly missed our bar on 93 measured amorphous metals with under 40% of Mn, Fe and Co. It was about 10% low on average, and the root-mean-square error of the logarithm was 26% (32% among films), against 53% for one constant. By a split made afterwards, the 71 that are based on transition metals give 21% against 28%, with 83% of clearly different pairs in the right order, where our bar is 85%. All ten that measure over 300 µΩ cm came out at 0.4 to 0.7 of that. Only one of the 93 held nitrogen, and none was a boride or phosphide of an early transition metal.", "cautions": ["Some of these results are doubtful; see the notes after them."], "at_300_k_microohm_cm": 152.0, "at_other_broadenings_microohm_cm": {"0.05 eV": 159.0, "0.2 eV": 148.0, "0.4 eV": 140.0}, "notes_on_the_results": {"cautions": ["In this cell, the program found no broadening at which the conductivity is level at 300 K.", "Among the checked alloys that were calculated at 100 to 200 µΩ cm, one constant did as well as this method (22%), so a small difference from another such alloy may not be real."]}}, "density_of_states": {"method": "Our sums over the same levels, in r²SCAN without spin, by our plane-wave PAW DFT code, each broadened by exp(−x²/s²) with s = 0.15 eV, and counting both spins.", "known_error": "It wasn't checked against measurements. A measured Sommerfeld coefficient is larger than the bare one, by the electrons' coupling to vibrations and spins.", "at_the_fermi_level_per_ev_and_atom": 0.84}, "run_times": ["r²SCAN ground state and Kubo–Greenwood sums in our DFT code (99 atoms): 268 s on 16 vCPUs (AMD EPYC)."]}